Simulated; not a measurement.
{"formula": "BaGeN2", "space_group": "I-42d", "property": "band gap", "method": {"name": "HSE06, without phonons or spin–orbit coupling, but for the values that name the coupling", "program": "dft", "known_error": "In our tests on 150 semiconductors to which it gave 1 to 4 eV, HSE06 missed the measured gap by 0.3 eV on average, and was up to about 1 eV too narrow in ionic ones."}, "notes": ["HSE06's band edges were sought on its k-mesh, at points where the ground state's bands lie at or near their edges, and where its own levels pointed to a narrower gap. So a place that symmetry doesn't fix is usually taken from those bands, and is only rough.", "Coordinates of k are in the reciprocal axes of the conventional cell."], "caution": "The crystal's structure or ground state is in some doubt; see the notes after the results.", "structure": {"cell": {"a": 5.818, "c": 7.453}, "sites": [["Ba", "4a", 0, 0, 0], ["Ge", "4b", 0, 0, 0.5], ["N", "8d", 0.3721, 0.25, 0.125]], "relaxed_in": "r²SCAN", "starting_structure": "a calculated one from the Alexandria database"}, "values": {"band_gap_eV": 3.68, "gap_type": "indirect", "valence_top_at": "near k = (0.17, 0.17, 0)", "conduction_bottom_at": "near k = (0.47, 0.42, 0.5)", "least_direct_gap_eV": 4.0, "least_direct_gap_at": "Γ", "band_gap_with_spin_orbit_eV": 3.67}, "ground_state": {"method": "r²SCAN", "program": "dft", "energy_above_hull_meV_per_atom": 60, "band_gap_eV": 2.94, "magnetic_order": "none"}, "notes_on_the_results": {"notes": ["The gap with spin–orbit coupling is HSE06's, less the 0.01 eV that the coupling takes from the gap in r²SCAN on this structure.", "The remaining notes are on the crystal's structure and ground state.", "The crystal lies 60 meV per atom above another structure of this formula, one built by analogy with a form of BaSiN₂, in space group Cmce."]}, "run_times": {"this_property": ["HSE06 single point with band energies (8 atoms, 75 k-points, bands at 6 k-points): 12 s on 16 vCPUs (AMD EPYC).", "r²SCAN+SOC single point with band energies (8 atoms, 75 k-points, with a search for the band edges over many further k-points): 15 s on 16 vCPUs (AMD EPYC).", "Together these used 7.2 vCPU-minutes.", "Of these, the runs added for a study of the band edges with spin–orbit coupling (methods run: r²SCAN+SOC) used 4.0 vCPU-minutes.", "A calculation may also rest on runs that weren't added for it."]}}